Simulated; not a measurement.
{"formula": "Hf3Zr4Fe2", "space_group": "P-1", "property": "altermagnetism and spin splitting", "method": {"name": "r²SCAN", "program": "dft", "known_error": "Its classing of a given order agreed with a second analysis for all 137 antiferromagnets in our tests, so it is as sure as the calculated order and structure."}, "notes": ["The values leave out spin–orbit coupling.", "The remaining notes are on the crystal's structure and ground state.", "r²SCAN puts the magnetic metals Cr, Fe and Co too low in energy beside many of their compounds, so one that has been made can seem unstable, most of all where that element is among its competing phases.", "r²SCAN can give a metal moments that are too large, or that the real one lacks, and can choose the wrong order."], "structure": {"cell": {"a": 4.98, "b": 5.52, "c": 7.067, "alpha": 97.95, "beta": 96.61, "gamma": 108}, "sites": [["Hf", "1a", 0, 0, 0], ["Hf", "2i", 0.4063, 0.026, 0.6936], ["Zr", "2i", 0.2061, 0.4034, 0.3752], ["Zr", "2i", 0.285, 0.5775, 0.9226], ["Fe", "2i", 0.0692, 0.8489, 0.3432]], "relaxed_in": "r²SCAN", "starting_structure": "a calculated one from the Alexandria database"}, "values": {"is_altermagnet": false, "largest_spin_moment_within_a_sphere_μB": 1.62}, "ground_state": {"method": "r²SCAN", "program": "dft", "energy_above_hull_meV_per_atom": 167, "magnetic_order": "antiferromagnetic"}, "notes_on_the_results": {"notes": ["In the calculated order, spins are opposed in all of the Fe–Fe pairs at 2.87 Å. The real crystal's pattern can be another.", "It isn't an altermagnet, since a translation takes one spin's atoms to the other's, which makes the two spins' bands the same at every k-point. None of the orders that were searched is one."]}}